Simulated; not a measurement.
{"formula": "Ta3Ni20B6", "space_group": "Fm-3m", "property": "electric field gradients and quadrupole couplings", "method": {"name": "r²SCAN", "program": "our DFT code", "known_error": "In our tests on 74 crystals, 83 quadrupole couplings of various elements lay typically 10% from the measured ones, and within 25% four times in five, though small ones can be far off."}, "notes": ["The gradients are for atoms at rest. Vzz is the tensor's principal value of largest size. A coupling is the size of eQVzz/h, for the isotope's tabulated quadrupole moment Q (Stone, IAEA, INDC(NDS)-0833, 2021). A site's number counts its element's sites in the structure's order.", "Spin–orbit coupling is left out, which can move the gradients at and beside Ta. In our tests it moved some heavy elements' by next to nothing, and Bi's in Bi₂Se₃ by over half."], "caution": "Some of these results are doubtful; see the notes after them.", "values": {"sites": {"Ta1": {"Vzz_1e21_V_per_m2": 0.0}, "Ta2": {"Vzz_1e21_V_per_m2": 0.0}, "Ni1": {"Vzz_1e21_V_per_m2": 5.87, "asymmetry": 0.0, "isotope": "61Ni", "quadrupole_coupling_size_MHz": 23.0, "highest_NQR_line_MHz": 11.5}, "Ni2": {"Vzz_1e21_V_per_m2": -1.01, "asymmetry": 0.93, "isotope": "61Ni", "quadrupole_coupling_size_MHz": 3.95, "highest_NQR_line_MHz": 2.24}, "B": {"Vzz_1e21_V_per_m2": 0.28, "asymmetry": 0.0, "Vzz_axis": "along ⟨100⟩", "isotope": "11B", "quadrupole_coupling_size_MHz": 0.274, "highest_NQR_line_MHz": 0.137}}}, "structure": {"cell": {"a": 10.493}, "sites": [["Ta", "4a", 0, 0, 0], ["Ta", "8c", 0.25, 0.25, 0.25], ["Ni", "32f", 0.3842, 0.3842, 0.3842], ["Ni", "48h", 0, 0.1717, 0.1717], ["B", "24e", 0.2673, 0, 0]], "relaxed_in": "r²SCAN", "starting_structure": "a calculated one from the Materials Project"}, "ground_state": {"method": "r²SCAN", "program": "our DFT code", "energy_above_hull_meV_per_atom": 0, "magnetic_order": "none"}, "notes_on_the_results": {"notes": ["Among the atoms of B, Vzz lies along 3 different directions.", "By Löwdin's projections, B's p orbital along the axis of Vzz holds 0.97 electrons, and the two across it 1.00 each on average. These counts move charge from anions to cations, so they compare only between sites with like neighbours, and to about 0.03 electron. In our tests an imbalance of under 0.2 electron followed the gradient poorly.", "The gradient at Ni1 and Ni2 is less sure than the known error says. In our repeats of gradients over 0.3 × 10²¹ V/m² that passed our other checks, our DFT code's and VASP's sizes differed by over a quarter at 17 of 48 sites of Ni and 12 of 44 of Ir, against 4% of all others.", "At Ni1 and Ni2, a coarser mesh of k-points may change the gradient by up to a quarter, or by 0.04 × 10²¹ V/m² where it is small.", "Where the asymmetry is near 1, Vzz's sign and axis say little."]}, "run_times": {"this_property": ["Our DFT code, r²SCAN single point with electric field gradients (29 atoms, 7×7×7 k-mesh): 16 s on 16 vCPUs (AMD EPYC).", "Our DFT code, r²SCAN single point with electric field gradients (29 atoms, 6×6×6 k-mesh): 29 s on 4 vCPUs (AMD EPYC).", "Our DFT code, r²SCAN single point (29 atoms, 7×7×7 k-mesh): 14 s on 16 vCPUs (AMD EPYC).", "Together these used 9.9 vCPU-minutes."]}}